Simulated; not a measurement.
{"formula": "CdZn2Se3", "space_group": "Cc", "property": "electric field gradients and quadrupole couplings", "method": {"name": "r²SCAN+rVV10", "program": "dft", "known_error": "In our tests on 74 crystals, 83 quadrupole couplings of various elements lay typically 10% from the measured ones, and within 25% four times in five, though small ones can be far off."}, "notes": ["The gradients are for atoms at rest. Vzz is the tensor's principal value of largest size. A coupling is the size of eQVzz/h, for the isotope's tabulated quadrupole moment Q (Stone, IAEA, INDC(NDS)-0833, 2021). A site's number counts its element's sites in the structure's order.", "The remaining notes are on the crystal's structure and ground state.", "The gap in r²SCAN+rVV10 is typically 20 to 30% too narrow, by our tests."], "caution": "Some of these results are doubtful; see the notes after them.", "values": {"sites": {"Cd": {"Vzz_1e21_V_per_m2": 1.2, "asymmetry": 0.49}, "Zn1": {"Vzz_1e21_V_per_m2": -0.83, "asymmetry": 0.22, "Vzz_axis": "at 47° to its shortest bond (to Se)", "isotope": "67Zn", "quadrupole_coupling_size_MHz": 2.44, "highest_NQR_line_MHz": 0.724}, "Zn2": {"Vzz_1e21_V_per_m2": 0.64, "asymmetry": 0.78, "Vzz_axis": "at 49° to its shortest bond (to Se)", "isotope": "67Zn", "quadrupole_coupling_size_MHz": 1.87, "highest_NQR_line_MHz": 0.514}, "Se1": {"Vzz_1e21_V_per_m2": 1.49, "asymmetry": 0.87}, "Se2": {"Vzz_1e21_V_per_m2": -1.98, "asymmetry": 0.87}, "Se3": {"Vzz_1e21_V_per_m2": -2.08, "asymmetry": 0.54}}}, "structure": {"cell": {"a": 7.084, "b": 12.315, "c": 7.062, "beta": 109.13}, "sites": [["Cd", "4a", 0, 0.0867, 0], ["Zn", "4a", 0.0005, 0.417, 0.0023], ["Zn", "4a", 0.0014, 0.2545, 0.5033], ["Se", "4a", 0.1068, 0.4184, 0.3697], ["Se", "4a", 0.1348, 0.2615, 0.8716], ["Se", "4a", 0.1374, 0.0938, 0.393]], "relaxed_in": "r²SCAN+rVV10", "starting_structure": "a calculated one from the Alexandria database"}, "ground_state": {"method": "r²SCAN+rVV10", "program": "dft", "energy_above_hull_meV_per_atom": 7, "magnetic_order": "none"}, "notes_on_the_results": {"notes": ["Where the asymmetry is near 1, Vzz's sign and axis say little."]}, "run_times": {"this_property": ["r²SCAN+rVV10 single point with electric field gradients (12 atoms, 135 k-points): 28 s on 16 vCPUs (AMD EPYC)."]}}